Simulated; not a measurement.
{"material": "amorphous Ti₀.₆Zn₀.₄O₁.₆ on SiGe", "family": "amorphous insulators on silicon, germanium and other cubic channels", "design": {"channel": "SiGe", "host": "Ti", "guest": "Zn", "share": 0.4, "nitrogen": 0}, "what": "one periodic stack of amorphous Ti₀.₆Zn₀.₄O₁.₆ and SiGe(001), with two interfaces", "formula": "Ti30Zn20Ge44O96Si44", "method": "A stack is periodic, with two abrupt interfaces on SiGe(001), and has no native oxide, interlayer, hydrogen or fixed charge. The insulator has just enough extra anions to take the electrons of the faces' cut bonds. The channel is an unstrained, ordered cell of eight atoms, and not a random alloy. The insulator was melted and quenched between the faces by the learned potential PET-MAD, with every mass set to 25 u, under restraints that keep the channel whole, its back bonds free of anions, the anions apart and the film unpolarised. Then r²SCAN relaxed it for up to about eight steps at one k-point, with the channel's inner planes held, and lined up the two sides by the potentials at their atoms. The insulator's edges are medians over 6 cells of the glass alone, which PET-MAD quenched and r²SCAN relaxed. They are from PBE0 with 1/ε∞ of exact exchange, in one snapshot of PET-MAD's zero-point and 300 K vibrations. The channel's edges are HSE06's at r²SCAN's lattice, with the valence edge raised as spin–orbit coupling raises r²SCAN's. The code is our DFT code, but for the channel's lattice and spin–orbit shift and the glass's ε∞, which are VASP's.", "check_against_measurements": {"summary": "This method failed its check, against internal photoemission from one group on 12 channels and photoemission from seven groups on silicon. Between channels, a change in the insulator's conduction edge over the channel's valence edge was 0.68 eV off (root mean square), where 0.5 was allowed and predicting no change gives 0.70. A change of insulator was 0.69 eV off for electrons, against 0.64, and 0.87 for holes, against 0.92. Without silica, both were about twice as far off as predicting no change. Against internal photoemission, the conduction edges of insulators other than silica lay 0.5 eV too low on silicon, on average, and 0.5 eV too high on germanium. Barriers for holes were 0.7 eV too high on average, and Al₂O₃'s and HfO₂'s on silicon 0.9 to 2.3 eV too high. Nine of the alloy channels weren't compared, SiGe among them. The channel's gap, which the barrier for electrons subtracts, is unchecked, as are the density, the permittivity and the bonds.", "properties": {}}, "caveats": ["The potential feels no long-range field, and it sets where the ions near the interface end up, and so the interface's dipole. Melting eight pairs again in r²SCAN moved their mean barriers by up to 0.7 eV, and the standard errors leave that out.", "A stack has a gap if r²SCAN gives it over 0.3 eV at its one k-point. The others are averaged in, and the mean is unsound if they are the majority.", "By our own rule, a cell is partly crystallised if its cations' strongest Bragg peak is over half a perfect crystal's. Glassy ones have 0.15 to 0.4 of it, and some lie between.", "The hybrid's gaps of these glasses can miss those of real films by about 2 eV either way. Silica's is 9.9 eV against a measured 8.9 (Afanas'ev and Stesmans, 2000)."], "this_stack": {"electron_barrier_ev": 1.09, "hole_barrier_ev": 2.96, "r2scan_gap_at_one_k_point_ev": 1.143}, "mean_of_all_stacks": {"electron_barrier_ev": 0.916, "hole_barrier_ev": 3.134, "percent_with_a_gap": 100.0}, "partly_crystallised": false, "strongest_bragg_peak_of_the_cations": 0.2, "mean_atom_of_the_channel_faces": {"bonds_to_insulator_anions": 2.062, "bonds_to_insulator_cations": 0.062, "bonds_along_the_face": 0.0, "share_with_under_four_bonds": 0.0}, "largest_force_left_ev_angstrom": 0.188, "quench_ps": 14.7, "structure_from_learned_potential": {"lattice_angstrom": [[11.106, 0.0, 0.0], [0.0, 11.106, 0.0], [0.0, 0.0, 31.144]], "sites_fractional": [["Si", 0.9729, 0.9773, 0.4461], ["Ge", 0.252, 0.2746, 0.4432], ["Si", 0.0209, 0.5163, 0.4393], ["Ge", 0.2229, 0.7289, 0.4443], ["Si", 0.5222, 0.0174, 0.4447], ["Ge", 0.717, 0.2427, 0.4472], ["Si", 0.4753, 0.4659, 0.4432], ["Ge", 0.755, 0.7657, 0.4452], ["Si", 0.1226, 0.3816, 0.3952], ["Ge", 0.372, 0.1209, 0.4042], ["Si", 0.1128, 0.8738, 0.4017], ["Ge", 0.3811, 0.6251, 0.4034], ["Si", 0.6106, 0.3693, 0.3972], ["Ge", 0.8754, 0.1301, 0.4048], ["Si", 0.6225, 0.8817, 0.3994], ["Ge", 0.8743, 0.6255, 0.4009], ["Si", 0.0002, 0.2485, 0.3569], ["Ge", 0.2434, 0.9985, 0.3586], ["Si", 0.9983, 0.749, 0.356], ["Ge", 0.2532, 0.5063, 0.3552], ["Si", 0.4942, 0.2408, 0.3556], ["Ge", 0.7509, 0.0053, 0.3567], ["Si", 0.5026, 0.7505, 0.3577], ["Ge", 0.7438, 0.4988, 0.3574], ["Si", 0.1223, 0.125, 0.312], ["Ge", 0.3778, 0.375, 0.312], ["Si", 0.1223, 0.625, 0.312], ["Ge", 0.3778, 0.875, 0.312], ["Si", 0.6223, 0.125, 0.312], ["Ge", 0.8778, 0.375, 0.312], ["Si", 0.6223, 0.625, 0.312], ["Ge", 0.8778, 0.875, 0.312], ["Si", 0.0027, 0.0, 0.2675], ["Ge", 0.2472, 0.25, 0.2675], ["Si", 0.0027, 0.5, 0.2675], ["Ge", 0.2472, 0.75, 0.2675], ["Si", 0.5027, 0.0, 0.2675], ["Ge", 0.7472, 0.25, 0.2675], ["Si", 0.5027, 0.5, 0.2675], ["Ge", 0.7472, 0.75, 0.2675], ["Si", 0.1223, 0.375, 0.2229], ["Ge", 0.3778, 0.125, 0.2229], ["Si", 0.1223, 0.875, 0.2229], ["Ge", 0.3778, 0.625, 0.2229], ["Si", 0.6223, 0.375, 0.2229], ["Ge", 0.8778, 0.125, 0.2229], ["Si", 0.6223, 0.875, 0.2229], ["Ge", 0.8778, 0.625, 0.2229], ["Si", 0.0027, 0.25, 0.1783], ["Ge", 0.2472, 0.0, 0.1783], ["Si", 0.0027, 0.75, 0.1783], ["Ge", 0.2472, 0.5, 0.1783], ["Si", 0.5027, 0.25, 0.1783], ["Ge", 0.7472, 0.0, 0.1783], ["Si", 0.5027, 0.75, 0.1783], ["Ge", 0.7472, 0.5, 0.1783], ["Si", 0.1223, 0.125, 0.1337], ["Ge", 0.3778, 0.375, 0.1337], ["Si", 0.1223, 0.625, 0.1337], ["Ge", 0.3778, 0.875, 0.1337], ["Si", 0.6223, 0.125, 0.1337], ["Ge", 0.8778, 0.375, 0.1337], ["Si", 0.6223, 0.625, 0.1337], ["Ge", 0.8778, 0.875, 0.1337], ["Si", 0.008, 0.9983, 0.0875], ["Ge", 0.2512, 0.2425, 0.0862], ["Si", 0.0055, 0.5013, 0.0905], ["Ge", 0.245, 0.7501, 0.0876], ["Si", 0.5074, 0.9968, 0.0873], ["Ge", 0.7439, 0.2468, 0.088], ["Si", 0.5072, 0.499, 0.089], ["Ge", 0.7469, 0.7469, 0.0873], ["Si", 0.1171, 0.376, 0.0451], ["Ge", 0.4026, 0.1327, 0.0407], ["Si", 0.1275, 0.8766, 0.0391], ["Ge", 0.3835, 0.626, 0.0465], ["Si", 0.6195, 0.3714, 0.0419], ["Ge", 0.8785, 0.1226, 0.0451], ["Si", 0.623, 0.8686, 0.0398], ["Ge", 0.89, 0.6273, 0.0457], ["Si", 0.9798, 0.2669, 0.0025], ["Ge", 0.2908, 0.981, 0.9964], ["Si", 0.9848, 0.7665, 0.9964], ["Ge", 0.2661, 0.486, 0.0032], ["Si", 0.4837, 0.3046, 0.9861], ["Ge", 0.7757, 0.9787, 0.9972], ["Si", 0.4823, 0.7551, 0.9959], ["Ge", 0.7791, 0.4794, 0.0032], ["O", 0.8474, 0.0995, 0.7949], ["O", 0.8115, 0.5773, 0.8747], ["O", 0.2924, 0.0241, 0.7401], ["Ti", 0.6894, 0.0714, 0.8051], ["Ti", 0.9222, 0.0232, 0.6792], ["O", 0.18, 0.415, 0.8438], ["O", 0.0913, 0.4353, 0.7655], ["O", 0.0016, 0.4727, 0.5556], ["O", 0.2708, 0.7915, 0.4929], ["Zn", 0.829, 0.5364, 0.6491], ["O", 0.1165, 0.6121, 0.4592], ["O", 0.9003, 0.3377, 0.7275], ["O", 0.001, 0.0262, 0.4952], ["O", 0.4307, 0.4085, 0.8077], ["O", 0.1414, 0.2801, 0.6938], ["O", 0.4607, 0.7411, 0.8096], ["O", 0.3848, 0.9642, 0.8497], ["Ti", 0.5343, 0.2986, 0.9027], ["Ti", 0.5762, 0.7833, 0.7703], ["O", 0.6176, 0.6387, 0.7338], ["Zn", 0.933, 0.2632, 0.7824], ["Zn", 0.864, 0.9445, 0.5267], ["O", 0.7075, 0.4465, 0.7914], ["O", 0.1877, 0.2091, 0.8832], ["O", 0.709, 0.996, 0.5377], ["O", 0.6903, 0.3031, 0.8836], ["Ti", 0.3387, 0.9025, 0.7061], ["O", 0.6052, 0.2024, 0.7835], ["Zn", 0.613, 0.1301, 0.5474], ["Ti", 0.4315, 0.5409, 0.9172], ["Zn", 0.6752, 0.9265, 0.9008], ["Zn", 0.3678, 0.0737, 0.8995], ["O", 0.4406, 0.1999, 0.866], ["Zn", 0.1499, 0.6882, 0.6527], ["O", 0.3866, 0.8559, 0.9776], ["Zn", 0.7781, 0.4225, 0.851], ["Zn", 0.6098, 0.7521, 0.6283], ["O", 0.1682, 0.2571, 0.491], ["O", 0.8442, 0.5738, 0.7092], ["O", 0.5046, 0.1955, 0.9495], ["O", 0.0587, 0.1417, 0.7733], ["O", 0.6072, 0.127, 0.4632], ["O", 0.3295, 0.9669, 0.6496], ["Zn", 0.1786, 0.6674, 0.9171], ["Zn", 0.8079, 0.2694, 0.6815], ["Ti", 0.8956, 0.3824, 0.5242], ["O", 0.7673, 0.5695, 0.955], ["Ti", 0.3273, 0.928, 0.5194], ["O", 0.4765, 0.9325, 0.484], ["O", 0.288, 0.2084, 0.7964], ["O", 0.28, 0.5596, 0.951], ["O", 0.5597, 0.4951, 0.484], ["Ti", 0.0513, 0.3311, 0.8769], ["O", 0.0354, 0.4437, 0.9146], ["O", 0.9419, 0.4338, 0.4716], ["Ti", 0.4042, 0.5477, 0.6135], ["Zn", 0.1999, 0.178, 0.7402], ["O", 0.5714, 0.1791, 0.6499], ["O", 0.9671, 0.9458, 0.73], ["O", 0.2309, 0.7824, 0.6999], ["Zn", 0.6466, 0.0365, 0.6732], ["Zn", 0.2921, 0.0292, 0.8037], ["O", 0.7604, 0.6818, 0.6143], ["O", 0.8644, 0.9069, 0.645], ["O", 0.9905, 0.3968, 0.6473], ["O", 0.9296, 0.8671, 0.8249], ["O", 0.9234, 0.5985, 0.7947], ["O", 0.6865, 0.0596, 0.8622], ["O", 0.5335, 0.6657, 0.9578], ["Ti", 0.5692, 0.3582, 0.7783], ["Ti", 0.0446, 0.4156, 0.7089], ["O", 0.1387, 0.9397, 0.8118], ["O", 0.0362, 0.6902, 0.9555], ["O", 0.571, 0.9168, 0.6431], ["O", 0.8805, 0.8605, 0.9811], ["O", 0.9444, 0.3718, 0.8325], ["Ti", 0.0875, 0.4736, 0.6048], ["O", 0.1241, 0.0955, 0.5835], ["O", 0.0996, 0.0589, 0.6636], ["O", 0.5359, 0.412, 0.9519], ["Ti", 0.0759, 0.2247, 0.6393], ["O", 0.4417, 0.42, 0.6472], ["O", 0.959, 0.1924, 0.8944], ["O", 0.589, 0.2901, 0.5688], ["O", 0.9579, 0.2352, 0.5343], ["O", 0.7208, 0.3903, 0.646], ["O", 0.395, 0.3997, 0.8907], ["O", 0.8784, 0.3593, 0.9826], ["Ti", 0.9878, 0.9968, 0.7839], ["O", 0.1236, 0.5558, 0.6935], ["O", 0.7816, 0.0955, 0.7002], ["Zn", 0.9299, 0.5755, 0.9231], ["Ti", 0.4062, 0.8047, 0.8642], ["Zn", 0.7894, 0.1595, 0.9022], ["Ti", 0.6154, 0.4313, 0.5348], ["Ti", 0.9192, 0.7747, 0.613], ["O", 0.5393, 0.8155, 0.8952], ["O", 0.7376, 0.0349, 0.9454], ["O", 0.7352, 0.719, 0.7951], ["O", 0.6352, 0.9331, 0.781], ["O", 0.7632, 0.4932, 0.546], ["O", 0.2321, 0.0407, 0.5032], ["O", 0.5082, 0.5163, 0.5695], ["O", 0.2378, 0.5718, 0.609], ["Zn", 0.3694, 0.5761, 0.8114], ["Ti", 0.8588, 0.7201, 0.8394], ["O", 0.2344, 0.8094, 0.8851], ["O", 0.0306, 0.6849, 0.8629], ["O", 0.8676, 0.8801, 0.46], ["O", 0.3793, 0.5724, 0.7379], ["O", 0.9854, 0.6245, 0.624], ["Zn", 0.7794, 0.6662, 0.5489], ["Ti", 0.0782, 0.5295, 0.8118], ["O", 0.5551, 0.3959, 0.7225], ["O", 0.1562, 0.3258, 0.6], ["O", 0.0447, 0.9619, 0.8999], ["O", 0.0855, 0.8347, 0.6219], ["O", 0.6992, 0.7365, 0.4979], ["O", 0.7681, 0.783, 0.8874], ["Ti", 0.4464, 0.933, 0.6023], ["Ti", 0.0962, 0.1073, 0.919], ["Ti", 0.0887, 0.8516, 0.8593], ["O", 0.3665, 0.3797, 0.4591], ["O", 0.508, 0.7984, 0.5738], ["Ti", 0.5778, 0.3222, 0.6304], ["O", 0.3611, 0.6296, 0.8747], ["O", 0.0555, 0.18, 0.9705], ["O", 0.4808, 0.6473, 0.6521], ["O", 0.9039, 0.7969, 0.5558], ["Ti", 0.3162, 0.3036, 0.8411], ["O", 0.7331, 0.3101, 0.499], ["Ti", 0.5011, 0.5484, 0.7052], ["Ti", 0.7815, 0.5802, 0.7607], ["Zn", 0.6021, 0.8628, 0.5269], ["O", 0.4618, 0.0419, 0.5609], ["Ti", 0.1758, 0.9684, 0.6195], ["O", 0.344, 0.3473, 0.9916], ["Ti", 0.6746, 0.6554, 0.9128], ["Zn", 0.2164, 0.6408, 0.7367], ["O", 0.581, 0.5575, 0.8844], ["O", 0.2532, 0.0402, 0.9435], ["Ti", 0.0989, 0.1447, 0.5258], ["O", 0.92, 0.1743, 0.6419], ["O", 0.4781, 0.8396, 0.7263], ["O", 0.2837, 0.8992, 0.576], ["O", 0.2005, 0.6303, 0.7977]]}, "structure_after_r2scan": {"lattice_angstrom": [[11.106, 0.0, 0.0], [0.0, 11.106, 0.0], [0.0, 0.0, 31.144]], "sites_fractional": [["Si", 0.973, 0.9781, 0.446], ["Ge", 0.2555, 0.2779, 0.4435], ["Si", 0.0236, 0.5171, 0.4394], ["Ge", 0.221, 0.728, 0.445], ["Si", 0.5239, 0.0179, 0.4458], ["Ge", 0.7175, 0.2407, 0.4473], ["Si", 0.4762, 0.4667, 0.4449], ["Ge", 0.7573, 0.7665, 0.4448], ["Si", 0.1256, 0.3823, 0.3957], ["Ge", 0.3722, 0.1217, 0.4056], ["Si", 0.1136, 0.8731, 0.4023], ["Ge", 0.3817, 0.6269, 0.4053], ["Si", 0.6106, 0.3694, 0.3985], ["Ge", 0.8771, 0.1326, 0.4054], ["Si", 0.6235, 0.8821, 0.3999], ["Ge", 0.8745, 0.6249, 0.4015], ["Si", 0.0015, 0.2504, 0.3568], ["Ge", 0.2445, 0.9984, 0.3585], ["Si", 0.9978, 0.7493, 0.356], ["Ge", 0.2555, 0.5073, 0.3553], ["Si", 0.4944, 0.2415, 0.356], ["Ge", 0.7522, 0.0057, 0.3567], ["Si", 0.5023, 0.7509, 0.3577], ["Ge", 0.744, 0.498, 0.3573], ["Si", 0.1223, 0.125, 0.312], ["Ge", 0.3778, 0.375, 0.312], ["Si", 0.1223, 0.625, 0.312], ["Ge", 0.3778, 0.875, 0.312], ["Si", 0.6223, 0.125, 0.312], ["Ge", 0.8778, 0.375, 0.312], ["Si", 0.6223, 0.625, 0.312], ["Ge", 0.8778, 0.875, 0.312], ["Si", 0.0027, 0.0, 0.2675], ["Ge", 0.2472, 0.25, 0.2675], ["Si", 0.0027, 0.5, 0.2675], ["Ge", 0.2472, 0.75, 0.2675], ["Si", 0.5027, 0.0, 0.2675], ["Ge", 0.7472, 0.25, 0.2675], ["Si", 0.5027, 0.5, 0.2675], ["Ge", 0.7472, 0.75, 0.2675], ["Si", 0.1223, 0.375, 0.2229], ["Ge", 0.3778, 0.125, 0.2229], ["Si", 0.1223, 0.875, 0.2229], ["Ge", 0.3778, 0.625, 0.2229], ["Si", 0.6223, 0.375, 0.2229], ["Ge", 0.8778, 0.125, 0.2229], ["Si", 0.6223, 0.875, 0.2229], ["Ge", 0.8778, 0.625, 0.2229], ["Si", 0.0027, 0.25, 0.1783], ["Ge", 0.2472, 0.0, 0.1783], ["Si", 0.0027, 0.75, 0.1783], ["Ge", 0.2472, 0.5, 0.1783], ["Si", 0.5027, 0.25, 0.1783], ["Ge", 0.7472, 0.0, 0.1783], ["Si", 0.5027, 0.75, 0.1783], ["Ge", 0.7472, 0.5, 0.1783], ["Si", 0.1223, 0.125, 0.1337], ["Ge", 0.3778, 0.375, 0.1337], ["Si", 0.1223, 0.625, 0.1337], ["Ge", 0.3778, 0.875, 0.1337], ["Si", 0.6223, 0.125, 0.1337], ["Ge", 0.8778, 0.375, 0.1337], ["Si", 0.6223, 0.625, 0.1337], ["Ge", 0.8778, 0.875, 0.1337], ["Si", 0.0067, 0.9988, 0.089], ["Ge", 0.2518, 0.2426, 0.087], ["Si", 0.0056, 0.5009, 0.0918], ["Ge", 0.2472, 0.7502, 0.0882], ["Si", 0.5051, 0.9981, 0.0876], ["Ge", 0.7442, 0.2469, 0.0887], ["Si", 0.5089, 0.4981, 0.0899], ["Ge", 0.7451, 0.7479, 0.0878], ["Si", 0.1187, 0.3766, 0.047], ["Ge", 0.4011, 0.1342, 0.0404], ["Si", 0.1277, 0.8804, 0.0414], ["Ge", 0.3887, 0.6267, 0.0472], ["Si", 0.6224, 0.3734, 0.0425], ["Ge", 0.8786, 0.1217, 0.0462], ["Si", 0.6203, 0.8704, 0.0402], ["Ge", 0.8909, 0.6284, 0.0477], ["Si", 0.9836, 0.2657, 0.0055], ["Ge", 0.2864, 0.9821, 0.9977], ["Si", 0.9858, 0.7699, 0.0011], ["Ge", 0.268, 0.487, 0.0063], ["Si", 0.483, 0.3058, 0.9899], ["Ge", 0.7745, 0.9778, 0.9992], ["Si", 0.4814, 0.7575, 0.9958], ["Ge", 0.7862, 0.4778, 0.0058], ["O", 0.8369, 0.1041, 0.7954], ["O", 0.81, 0.5755, 0.8764], ["O", 0.2764, 0.0307, 0.7377], ["Ti", 0.6795, 0.0728, 0.807], ["Ti", 0.9166, 0.0248, 0.6784], ["O", 0.1709, 0.4128, 0.8443], ["O", 0.0841, 0.4205, 0.7637], ["O", 0.009, 0.4772, 0.5546], ["O", 0.2691, 0.7897, 0.4941], ["Zn", 0.827, 0.5388, 0.6487], ["O", 0.1165, 0.6116, 0.4617], ["O", 0.8916, 0.3316, 0.7261], ["O", 0.0018, 0.0283, 0.4952], ["O", 0.426, 0.411, 0.8113], ["O", 0.1289, 0.2814, 0.6924], ["O", 0.4646, 0.7422, 0.8124], ["O", 0.3618, 0.963, 0.8397], ["Ti", 0.5282, 0.3015, 0.9055], ["Ti", 0.5706, 0.7842, 0.7706], ["O", 0.6181, 0.6414, 0.7333], ["Zn", 0.9244, 0.2625, 0.7814], ["Zn", 0.8648, 0.9423, 0.5258], ["O", 0.7034, 0.4509, 0.7939], ["O", 0.1817, 0.2133, 0.8843], ["O", 0.7104, 0.9864, 0.5408], ["O", 0.6859, 0.3016, 0.8868], ["Ti", 0.33, 0.9064, 0.7067], ["O", 0.5958, 0.2072, 0.7885], ["Zn", 0.6139, 0.123, 0.5442], ["Ti", 0.4265, 0.5422, 0.9174], ["Zn", 0.6576, 0.9284, 0.9042], ["Zn", 0.3887, 0.0483, 0.9005], ["O", 0.4304, 0.1962, 0.8707], ["Zn", 0.1483, 0.688, 0.6542], ["O", 0.3672, 0.8433, 0.9814], ["Zn", 0.7724, 0.4195, 0.8525], ["Zn", 0.6135, 0.7559, 0.6275], ["O", 0.1709, 0.2584, 0.4916], ["O", 0.8495, 0.563, 0.7106], ["O", 0.5093, 0.2, 0.9527], ["O", 0.0518, 0.1407, 0.7744], ["O", 0.6104, 0.1243, 0.4671], ["O", 0.3264, 0.9663, 0.6495], ["Zn", 0.2011, 0.705, 0.932], ["Zn", 0.7985, 0.2714, 0.6789], ["Ti", 0.9024, 0.3828, 0.5246], ["O", 0.7805, 0.5687, 0.9576], ["Ti", 0.3272, 0.9255, 0.5193], ["O", 0.478, 0.9323, 0.4852], ["O", 0.2791, 0.2155, 0.7966], ["O", 0.2839, 0.5667, 0.9548], ["O", 0.5583, 0.4958, 0.487], ["Ti", 0.0426, 0.33, 0.8781], ["O", 0.0261, 0.4402, 0.9163], ["O", 0.9468, 0.4331, 0.472], ["Ti", 0.4085, 0.5511, 0.615], ["Zn", 0.19, 0.1901, 0.74], ["O", 0.5618, 0.194, 0.6491], ["O", 0.9535, 0.948, 0.7298], ["O", 0.2246, 0.7833, 0.7018], ["Zn", 0.6368, 0.0488, 0.6692], ["Zn", 0.2615, 0.0371, 0.8001], ["O", 0.7625, 0.683, 0.6139], ["O", 0.863, 0.9068, 0.644], ["O", 0.9851, 0.4022, 0.6453], ["O", 0.9091, 0.8754, 0.8277], ["O", 0.9185, 0.6, 0.7976], ["O", 0.6826, 0.0584, 0.8638], ["O", 0.5371, 0.681, 0.9548], ["Ti", 0.563, 0.3633, 0.7813], ["Ti", 0.0287, 0.4191, 0.706], ["O", 0.1179, 0.9391, 0.8127], ["O", 0.0457, 0.6961, 0.961], ["O", 0.5674, 0.9179, 0.6437], ["O", 0.879, 0.8585, 0.9846], ["O", 0.9374, 0.3692, 0.8327], ["Ti", 0.0907, 0.4775, 0.6042], ["O", 0.1263, 0.1003, 0.5841], ["O", 0.0934, 0.0579, 0.6632], ["O", 0.5277, 0.4169, 0.9547], ["Ti", 0.0721, 0.2235, 0.6378], ["O", 0.4399, 0.4295, 0.6518], ["O", 0.9557, 0.1917, 0.8979], ["O", 0.5966, 0.2816, 0.5665], ["O", 0.9625, 0.2368, 0.5369], ["O", 0.7137, 0.3959, 0.6452], ["O", 0.3845, 0.4004, 0.893], ["O", 0.8793, 0.3543, 0.986], ["Ti", 0.9732, 0.9987, 0.784], ["O", 0.119, 0.5565, 0.6959], ["O", 0.7745, 0.0989, 0.6972], ["Zn", 0.9476, 0.5907, 0.9213], ["Ti", 0.3899, 0.8203, 0.8638], ["Zn", 0.7863, 0.1564, 0.9038], ["Ti", 0.6254, 0.4234, 0.5341], ["Ti", 0.9213, 0.7764, 0.6123], ["O", 0.4861, 0.8916, 0.9033], ["O", 0.7363, 0.0315, 0.9472], ["O", 0.7303, 0.719, 0.7949], ["O", 0.6299, 0.9333, 0.783], ["O", 0.77, 0.4905, 0.5476], ["O", 0.234, 0.041, 0.5038], ["O", 0.522, 0.4955, 0.5767], ["O", 0.2405, 0.5745, 0.6115], ["Zn", 0.3658, 0.5798, 0.814], ["Ti", 0.844, 0.7253, 0.8408], ["O", 0.2241, 0.8151, 0.8859], ["O", 0.0017, 0.7054, 0.8708], ["O", 0.8686, 0.881, 0.4611], ["O", 0.3805, 0.577, 0.7401], ["O", 0.9867, 0.6268, 0.6253], ["Zn", 0.7872, 0.6636, 0.5478], ["Ti", 0.0712, 0.5137, 0.8087], ["O", 0.5524, 0.3997, 0.7256], ["O", 0.1586, 0.33, 0.6017], ["O", 0.038, 0.9649, 0.9047], ["O", 0.0866, 0.8354, 0.6226], ["O", 0.7038, 0.7328, 0.4979], ["O", 0.73, 0.7776, 0.8868], ["Ti", 0.4449, 0.9296, 0.602], ["Ti", 0.0998, 0.1106, 0.9216], ["Ti", 0.0699, 0.8584, 0.8626], ["O", 0.3688, 0.3803, 0.4621], ["O", 0.5068, 0.7949, 0.5736], ["Ti", 0.5717, 0.3341, 0.6261], ["O", 0.3654, 0.6411, 0.8768], ["O", 0.0634, 0.1821, 0.9734], ["O", 0.4824, 0.6533, 0.6526], ["O", 0.9092, 0.7951, 0.5553], ["Ti", 0.3086, 0.2987, 0.8443], ["O", 0.7388, 0.311, 0.4987], ["Ti", 0.4992, 0.5489, 0.706], ["Ti", 0.7789, 0.5802, 0.7613], ["Zn", 0.6028, 0.8559, 0.5259], ["O", 0.462, 0.0407, 0.562], ["Ti", 0.1752, 0.9703, 0.6191], ["O", 0.3418, 0.3477, 0.9946], ["Ti", 0.683, 0.6342, 0.9145], ["Zn", 0.2159, 0.641, 0.7382], ["O", 0.5791, 0.5433, 0.8867], ["O", 0.2555, 0.0395, 0.9436], ["Ti", 0.1023, 0.1451, 0.5251], ["O", 0.9165, 0.1776, 0.6409], ["O", 0.4667, 0.8438, 0.7286], ["O", 0.2824, 0.8983, 0.576], ["O", 0.1929, 0.6216, 0.7989]]}, "definitions": "The barrier for holes is the channel's valence edge less the insulator's, and that for electrons is the insulator's conduction edge less the channel's. By our own rule, the glass's valence edge passes over one filled level for every 20 anions, which in oxides usually puts it 0.2 to 0.7 eV under the highest, and with nitrogen can put it further. Its conduction edge passes over up to as many empty levels that are spread over fewer than ten atoms.", "run_times": ["r²SCAN and HSE06 on the channel's crystal in our DFT code (8 atoms): 40 s on 16 vCPUs (AMD EPYC).", "melt, quench and vibrations of the glass with PET-MAD, 6 runs (117 atoms): 964 to 1,126 s each on 4 vCPUs (Intel Xeon).", "r²SCAN relaxation of the glass in our DFT code, 6 runs (117 atoms): 205 to 996 s each on 16 vCPUs (AMD EPYC, Intel Xeon).", "levels of the glass in our DFT code, once with HSE06 and twice with dielectric-dependent PBE0, 6 runs (117 atoms): 366 to 647 s each on 16 vCPUs (AMD EPYC, Intel Xeon).", "melt and quench of the insulator on the channel with PET-MAD, 10 runs (234 atoms): 597 to 1,031 s each on 16 vCPUs (AMD EPYC, Intel Xeon).", "r²SCAN relaxation of the stack in our DFT code, 10 runs (234 atoms): 188 to 335 s each on 16 vCPUs (AMD EPYC)."]}